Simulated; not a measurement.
{"formula": "Ca2ZnSbP", "space_group": "P2_1/m", "property": "large polarons", "method": {"name": "r²SCAN+rVV10, by Fröhlich's model and Feynman's solution of it, from the band masses, the Born charges and the vibrations at Γ, with the response to a field in r²SCAN", "program": "dft", "known_error": "In our tests on six simple semiconductors and halides, the electrons' coupling lay within 20% of the value that follows from measurements in five (listed by Devreese, arXiv:cond-mat/0004497) and was half of it in CuCl (whose measured phonon we took from memory), and holes, edges of d or f bands and compounds of Pb, Bi or Po weren't tested."}, "notes": ["Spin–orbit coupling is left out. Where an edge is made of the levels of Sb, other than s levels, it can change that carrier's mass severalfold, and the other values change with the mass.", "Masses are in electron masses, at the polar phonons' energy from each band edge, and α is the Fröhlich coupling. The model leaves out short-range forces, which can trap a carrier whatever its α.", "Here k is in the reciprocal vectors of the cell that is given.", "The remaining notes are on the crystal's structure and ground state.", "Without spin–orbit coupling, a narrow gap in r²SCAN+rVV10 of a compound of Sb, Te, Hg or Tl can be too wide as well as too narrow."], "caution": "Some of these results are doubtful; see the notes after them.", "structure": {"cell": {"a": 7.346, "b": 4.26, "c": 8.745, "beta": 106.33}, "sites": [["Ca", "2e", 0.1788, 0.25, 0.3925], ["Ca", "2e", 0.2184, 0.25, 0.9718], ["Zn", "2e", 0.5114, 0.25, 0.734], ["Sb", "2e", 0.7028, 0.25, 0.3032], ["P", "2e", 0.8297, 0.25, 0.8224]], "relaxed_in": "r²SCAN+rVV10", "starting_structure": "a calculated one from the Alexandria database"}, "values": {"electron_frohlich_coupling": 0.828, "electron_polaron_binding_meV": 24, "electron_polaron_mass_m_e": 0.78, "hole_frohlich_coupling": 0.556, "hole_polaron_binding_meV": 16, "hole_polaron_mass_m_e": 0.24, "mean_longitudinal_polar_phonon_meV": 28}, "ground_state": {"method": "r²SCAN+rVV10", "program": "dft", "energy_above_hull_meV_per_atom": 44, "magnetic_order": "none"}, "notes_on_the_results": {"notes": ["ε∞ is 9.50 and ε₀ is 16.3, and 1/ε∞ − 1/ε₀, as a mean over directions, is 0.0444. The longitudinal polar modes that screen most lie between 16 and 48 meV. One mean stands for them only roughly.", "Electrons, at a point near k = (0.29, 0.5, −0.13): the conductivity mass is 0.67, and α uses ⟨√m⟩² = 0.68, over 2 bands. Summed over the polar modes, α is 0.83, and with a mean phonon of 28 meV the length √(ħ/2mω) is 14.2 Å. The polaron is bound by 23.5 meV, and its mass is 0.78. By direction and band, the masses run from about 0.27 to 1.3 or more, so one mass stands for them only roughly.", "Holes, at Γ: the conductivity mass is 0.21, and α uses ⟨√m⟩² = 0.28. Summed over the polar modes, α is 0.56, and with a mean phonon of 28 meV the length √(ħ/2mω) is 22.0 Å. The polaron is bound by 15.6 meV, and its mass is 0.24. With the band's anisotropy, the coupling is taken to add to the polaron's mass as α = 0.71 would in a round band. By direction and band, the masses run from about 0.086 to 0.68 or more, so one mass stands for them only roughly.", "With so narrow a calculated gap, ε∞ and a light band's mass can be far off, and the polarons' values with them."]}, "run_times": {"this_property": ["r²SCAN+rVV10 finite-difference Γ-point phonons with their ground state (10 atoms, 96 k-points): 1.9 min on 16 vCPUs (Intel Xeon).", "r²SCAN DFPT permittivity and Born charges with their ground state (10 atoms, 96 k-points, 260-point k-mesh for the density and further k-points of its own for the field's response): 2.1 min on 16 vCPUs (Intel Xeon).", "r²SCAN+rVV10 single point with band energies, 2 runs (10 atoms, 96 k-points): 20 s (bands at 105 k-points) and 21 s (bands at 393 k-points) on 16 vCPUs (Intel Xeon).", "r²SCAN+rVV10 single point with band energies (10 atoms, 96 k-points, bands at 1 k-point): 21 s on 4 vCPUs (Intel Xeon).", "Together these used 77 vCPU-minutes."]}}